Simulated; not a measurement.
{"material": "amorphous SiO₂/largely crystalline HfO₂ with an oxide layer of 75% In and 25% Mg", "family": "dipole layers between amorphous silica and largely crystalline hafnia", "design": {"dopant": "Mg", "codopant": "In", "share": 75}, "added_cations_1e14_per_cm2": {"In": 5.44, "Mg": 1.81}, "method": "Learned potentials made this structure. NEP89 quenched the two films, and PET-MAD relaxed them, and then, with every mass set to 25 u, melted the middle of the stack at 5000 K, held it at 3200 K for 4.5 ps, cooled it to 1400 K in 9 ps and then to 100 K, and relaxed it. r²SCAN at 500 eV (PAW, Γ point, dipole correction) then relaxed it for up to 12 steps, towards 0.12 eV/Å. Atoms tagged 0 stayed where the potentials put them, and those tagged 2 moved as one body. The undoped stacks' and crystalline oxides' values were calculated beforehand in the DFT code, with the same PAW files. A threshold shift is the vacuum step of a blank, which is the same stack with a layer of HfO₂, less this stack's.", "check_against_measurements": "This method missed its check: for six elements, differences between mean shifts were 0.32 V off, where 0.25 was allowed and predicting no change gives 0.44. That supports a large change's direction, and not its size. The other quantities are unchecked. No measured shift was compared for In.", "limits": "There is no silicon channel, gate metal or fixed charge, and the layer was put at the interface by hand. The potentials have no explicit long-range electrostatics. PET-MAD's energies favour large dipoles more than r²SCAN's do, so it probably exaggerates differences between layers. The slab's free faces can set its gap. The melt's height is fixed by an assumed volume for each oxide, which the added thickness mostly repeats.", "note": "This is one small glass. Its step scatters from glass to glass by 0.6 to 1.2 V, depending on the layer, so only the mean of many is a prediction. A state's shares are as the DFT code divides it among the atoms, and another division would give other shares.", "zero_of_the_shifts": "The blank only adds HfO₂ to HfO₂, which should shift nothing, yet its vacuum step lies 0.26 ± 0.05 V from that of the stack with no layer, for an unknown cause. So the zero of these shifts is unsure by about that much, and those from the blank were mostly more negative than the measured ones.", "threshold_shift_of_all_cells_V": {"mean": -0.276, "standard_error": 0.065, "cells": 128, "mean_from_the_stack_with_no_layer": -0.012}, "r2SCAN": {"vacuum_step_hafnia_less_silica_eV": 0.167, "slab_gap_eV": 1.838, "highest_filled_state_shares": {"O": 0.95, "Si": 0.0, "Hf": 0.04, "Mg": 0.0, "In": 0.0}, "lowest_empty_state_shares": {"O": 0.55, "Si": 0.02, "Hf": 0.03, "Mg": 0.01, "In": 0.39}, "threshold_shift_V": -1.397, "largest_force_left_eV_per_angstrom": 0.083, "dopants": {"In": {"effective_coordination_number": 4.77, "oxygen_bond_angstrom": 2.135, "share_of_its_oxygens_on_Si": 0.37, "share_of_its_oxygens_on_Hf": 0.58}, "Mg": {"effective_coordination_number": 4.31, "oxygen_bond_angstrom": 2.067, "share_of_its_oxygens_on_Si": 0.11, "share_of_its_oxygens_on_Hf": 0.89}}, "Si_O_Si_bridges": 44, "oxygens_on_one_Si": 8, "O_O_bonds": 0}, "structure_from_the_learned_potentials": {"cell_angstrom": [10.5, 10.5, 29.0], "elements": "O Si O O Si Si O O O O O Si O Si O Si O O Si O O O O Si Si O Si O Si O Si O O O Si Si O O Si O O O Si O Si O Si Si Si O O O Si Si O O O Si O O O O O O O Si O O O O O O O O O Hf Hf O O O O O O O O Hf O O O O O O O Hf O O O O O O Hf Hf O O O O Hf O Hf Hf O O O Hf Hf O O O O Hf O O O Hf O Hf O O O Hf Hf Hf O Hf O Hf O Hf Hf Hf Hf O O Hf Mg O In In In In O O O In In O O O O O O O Mg", "tags": "1000001100100110001011011011110010101011100100010011000011100010000010102122111222221221122212122111122111111221111212211121222222222211112211111111111111111111111", "positions_angstrom": [[8.549, 9.305, 9.693], [5.124, 1.172, 6.323], [5.323, 3.706, 8.66], [8.865, 1.651, 6.025], [7.66, 2.62, 6.544], [10.136, 1.412, 6.996], [7.611, 1.86, 12.672], [3.629, 0.405, 10.617], [8.237, 4.099, 6.292], [4.528, 6.225, 8.666], [2.709, 7.841, 12.529], [8.641, 9.618, 8.152], [7.549, 8.554, 5.301], [3.262, 0.835, 12.141], [2.95, 2.503, 12.01], [0.167, 6.698, 8.687], [8.772, 8.165, 7.45], [3.753, 8.69, 9.128], [2.844, 9.948, 9.517], [9.89, 0.076, 7.874], [9.605, 3.964, 10.555], [4.367, 0.991, 13.304], [0.75, 8.021, 7.89], [9.667, 7.363, 11.643], [1.655, 8.942, 12.003], [2.434, 0.303, 8.186], [7.357, 8.825, 10.666], [8.111, 7.814, 11.677], [2.127, 3.424, 10.885], [3.192, 4.176, 9.957], [5.025, 7.752, 8.711], [9.002, 6.321, 5.482], [6.28, 1.938, 10.395], [10.246, 2.674, 8.024], [8.241, 9.652, 16.464], [6.013, 2.256, 8.857], [0.141, 8.442, 12.396], [3.163, 4.462, 7.263], [10.007, 2.6, 9.709], [1.335, 4.498, 11.804], [7.004, 10.219, 11.394], [3.552, 1.296, 5.942], [1.809, 5.321, 6.961], [2.022, 10.418, 12.661], [9.44, 5.14, 6.51], [1.423, 5.681, 8.514], [2.34, 0.419, 6.576], [10.202, 4.46, 12.017], [8.935, 7.883, 5.842], [7.305, 10.165, 7.428], [1.648, 9.27, 10.398], [9.875, 3.57, 13.323], [4.047, 4.688, 8.655], [1.264, 8.144, 6.341], [5.156, 1.198, 7.96], [0.493, 4.634, 6.24], [6.169, 8.066, 9.858], [7.536, 1.27, 11.213], [8.935, 1.5, 10.315], [9.471, 5.82, 7.988], [0.996, 1.225, 6.171], [10.416, 8.448, 5.438], [9.684, 5.938, 12.384], [2.024, 6.709, 6.095], [6.22, 2.295, 5.832], [6.49, 9.203, 6.38], [7.465, 2.416, 8.148], [5.609, 8.139, 7.235], [10.264, 7.093, 10.169], [2.268, 9.375, 6.054], [1.081, 2.386, 10.2], [5.518, 10.246, 5.645], [4.361, 5.081, 23.649], [4.284, 5.203, 14.456], [6.845, 10.33, 21.882], [8.32, 3.33, 23.268], [8.692, 5.554, 16.309], [3.927, 3.911, 17.215], [9.638, 7.296, 17.345], [1.595, 3.327, 21.883], [4.363, 8.579, 23.646], [6.842, 3.331, 21.886], [9.568, 3.339, 21.681], [4.363, 1.58, 23.646], [1.189, 9.327, 16.951], [5.73, 5.081, 22.176], [4.321, 10.332, 21.689], [7.273, 8.477, 16.976], [3.368, 1.814, 18.796], [1.596, 6.827, 21.885], [1.921, 1.575, 23.696], [9.615, 1.582, 23.635], [5.557, 1.612, 20.054], [0.482, 5.077, 22.168], [3.397, 0.554, 16.266], [7.175, 8.581, 23.697], [1.92, 5.075, 23.698], [1.555, 6.833, 18.705], [10.364, 5.867, 15.276], [1.283, 4.066, 17.461], [3.272, 8.952, 17.01], [0.485, 8.576, 22.166], [4.317, 6.832, 21.69], [8.657, 2.79, 19.1], [6.371, 3.235, 17.916], [5.055, 9.657, 17.821], [6.161, 7.691, 18.396], [5.684, 2.647, 14.937], [2.627, 5.593, 17.629], [0.486, 1.576, 22.165], [7.176, 1.579, 23.696], [0.079, 8.676, 19.896], [7.872, 6.715, 19.388], [0.604, 10.329, 18.783], [0.1, 3.261, 19.071], [1.921, 8.578, 23.696], [5.552, 8.687, 20.054], [6.844, 6.83, 21.886], [1.598, 10.328, 21.88], [7.495, 4.61, 19.051], [9.323, 4.934, 18.1], [4.232, 7.123, 17.833], [9.614, 5.082, 23.642], [4.56, 3.358, 19.348], [9.616, 8.579, 23.637], [8.321, 6.828, 23.27], [4.316, 3.335, 21.691], [9.568, 6.831, 21.681], [7.174, 5.08, 23.699], [3.066, 3.326, 23.275], [8.322, 10.328, 23.266], [5.733, 1.579, 22.175], [9.571, 10.331, 21.681], [3.068, 10.326, 23.272], [6.771, 5.754, 17.388], [2.49, 2.233, 16.948], [2.618, 9.742, 18.98], [9.955, 6.805, 19.381], [3.067, 6.826, 23.275], [5.734, 8.58, 22.174], [4.439, 10.491, 19.556], [5.811, 4.912, 20.042], [0.286, 5.036, 20.097], [0.272, 7.869, 15.906], [0.361, 3.841, 15.091], [2.143, 2.985, 15.041], [3.614, 7.151, 14.218], [7.854, 3.197, 14.104], [3.861, 3.16, 13.933], [5.636, 4.48, 16.093], [7.24, 0.418, 15.914], [9.268, 9.084, 15.339], [7.311, 5.064, 14.869], [8.027, 1.882, 17.346], [5.202, 0.353, 15.196], [2.315, 7.161, 15.944], [3.196, 4.895, 19.463], [0.718, 1.617, 17.578], [4.39, 8.825, 15.2], [8.965, 3.311, 15.963], [0.545, 1.492, 20.015], [9.029, 10.465, 17.685], [2.917, 6.666, 20.232]]}, "structure_after_r2SCAN": {"cell_angstrom": [10.5, 10.5, 29.0], "elements": "O Si O O Si Si O O O O O Si O Si O Si O O Si O O O O Si Si O Si O Si O Si O O O Si Si O O Si O O O Si O Si O Si Si Si O O O Si Si O O O Si O O O O O O O Si O O O O O O O O O Hf Hf O O O O O O O O Hf O O O O O O O Hf O O O O O O Hf Hf O O O O Hf O Hf Hf O O O Hf Hf O O O O Hf O O O Hf O Hf O O O Hf Hf Hf O Hf O Hf O Hf Hf Hf Hf O O Hf Mg O In In In In O O O In In O O O O O O O Mg", "tags": "1000001100100110001011011011110010101011100100010011000011100010000010102122111222221221122212122111122111111221111212211121222222222211112211111111111111111111111", "positions_angstrom": [[8.549, 9.293, 9.686], [5.124, 1.172, 6.323], [5.323, 3.706, 8.66], [8.865, 1.651, 6.025], [7.66, 2.62, 6.544], [10.136, 1.412, 6.996], [7.632, 1.833, 12.646], [3.633, 0.393, 10.583], [8.237, 4.099, 6.292], [4.528, 6.225, 8.666], [2.73, 7.892, 12.349], [8.641, 9.618, 8.152], [7.549, 8.554, 5.301], [3.263, 0.844, 12.102], [2.938, 2.502, 11.934], [0.167, 6.698, 8.687], [8.772, 8.165, 7.45], [3.753, 8.69, 9.128], [2.836, 9.947, 9.506], [9.89, 0.076, 7.874], [9.576, 3.957, 10.506], [4.4, 1.003, 13.206], [0.75, 8.021, 7.89], [9.659, 7.367, 11.632], [1.635, 8.983, 11.93], [2.434, 0.303, 8.186], [7.354, 8.816, 10.655], [8.104, 7.82, 11.678], [2.104, 3.421, 10.844], [3.184, 4.18, 9.936], [5.025, 7.752, 8.711], [9.002, 6.321, 5.482], [6.282, 1.94, 10.387], [10.246, 2.674, 8.024], [8.22, 9.8, 16.226], [6.013, 2.256, 8.857], [0.144, 8.44, 12.38], [3.163, 4.462, 7.263], [9.992, 2.585, 9.701], [1.31, 4.516, 11.722], [6.978, 10.21, 11.354], [3.552, 1.296, 5.942], [1.809, 5.321, 6.961], [1.996, 10.449, 12.604], [9.44, 5.14, 6.51], [1.423, 5.681, 8.514], [2.34, 0.419, 6.576], [10.186, 4.455, 11.966], [8.935, 7.883, 5.842], [7.305, 10.165, 7.428], [1.583, 9.324, 10.33], [9.863, 3.562, 13.252], [4.047, 4.688, 8.655], [1.264, 8.144, 6.341], [5.156, 1.198, 7.96], [0.493, 4.634, 6.24], [6.171, 8.043, 9.851], [7.533, 1.253, 11.197], [8.928, 1.474, 10.285], [9.471, 5.82, 7.988], [0.996, 1.225, 6.171], [10.416, 8.448, 5.438], [9.661, 5.929, 12.322], [2.024, 6.709, 6.095], [6.22, 2.295, 5.832], [6.49, 9.203, 6.38], [7.465, 2.416, 8.148], [5.609, 8.139, 7.235], [10.251, 7.117, 10.151], [2.268, 9.375, 6.054], [1.065, 2.372, 10.171], [5.518, 10.246, 5.645], [4.287, 5.275, 23.351], [4.271, 5.294, 14.24], [6.772, 10.524, 21.584], [8.247, 3.525, 22.971], [8.617, 5.729, 16.078], [3.854, 4.062, 16.966], [9.548, 7.482, 17.07], [1.522, 3.521, 21.585], [4.29, 8.773, 23.348], [6.769, 3.526, 21.588], [9.494, 3.533, 21.383], [4.29, 1.774, 23.348], [1.118, 9.468, 16.689], [5.657, 5.275, 21.878], [4.247, 10.526, 21.391], [7.214, 8.639, 16.699], [3.279, 1.988, 18.55], [1.522, 7.021, 21.587], [1.847, 1.769, 23.398], [9.542, 1.777, 23.337], [5.493, 1.791, 19.754], [0.408, 5.272, 21.87], [3.303, 0.674, 16.014], [7.101, 8.776, 23.399], [1.846, 5.269, 23.4], [1.479, 7.013, 18.39], [10.305, 6.002, 15.068], [1.181, 4.227, 17.13], [3.177, 9.077, 16.783], [0.412, 8.77, 21.868], [4.243, 7.027, 21.393], [8.593, 2.969, 18.888], [6.309, 3.412, 17.693], [5.002, 9.857, 17.509], [6.104, 7.856, 18.128], [5.656, 2.754, 14.787], [2.548, 5.736, 17.355], [0.412, 1.771, 21.867], [7.102, 1.774, 23.398], [0.031, 8.85, 19.615], [7.797, 6.889, 19.112], [0.536, 10.497, 18.519], [0.031, 3.45, 18.799], [1.847, 8.773, 23.399], [5.495, 8.883, 19.752], [6.771, 7.024, 21.589], [1.524, 10.522, 21.582], [7.425, 4.781, 18.832], [9.247, 5.109, 17.86], [4.158, 7.284, 17.618], [9.54, 5.277, 23.344], [4.473, 3.536, 19.101], [9.542, 8.773, 23.339], [8.248, 7.023, 22.972], [4.242, 3.53, 21.393], [9.495, 7.026, 21.383], [7.1, 5.274, 23.401], [2.992, 3.52, 22.977], [8.248, 10.523, 22.969], [5.659, 1.774, 21.877], [9.498, 10.525, 21.383], [2.994, 10.521, 22.974], [6.699, 5.922, 17.138], [2.435, 2.352, 16.703], [2.568, 9.9, 18.709], [9.886, 6.991, 19.108], [2.994, 7.02, 22.977], [5.66, 8.775, 21.876], [4.385, 10.667, 19.274], [5.708, 5.121, 19.744], [0.223, 5.226, 19.802], [0.212, 8.014, 15.638], [0.316, 3.942, 15.052], [2.109, 3.112, 14.811], [3.643, 7.241, 14.048], [7.816, 3.26, 13.998], [3.862, 3.243, 13.792], [5.593, 4.62, 15.878], [7.239, 0.585, 15.707], [9.227, 9.25, 15.077], [7.278, 5.178, 14.62], [7.944, 2.014, 17.191], [5.193, 0.412, 15.113], [2.265, 7.296, 15.69], [3.076, 5.06, 19.193], [0.646, 1.776, 17.285], [4.372, 8.915, 15.015], [8.879, 3.453, 15.837], [0.48, 1.68, 19.719], [8.996, 10.585, 17.471], [2.845, 6.866, 19.929]]}, "run_times": ["melt and quench of 2 cells with the learned potential PET-MAD, 64 runs (163 atoms): 2,043 to 5,865 s each on 4 vCPUs (AMD EPYC, Intel Xeon).", "r²SCAN relaxation, 128 runs (163 atoms): 87 to 713 s each on 16 vCPUs (AMD EPYC, Intel Xeon).", "HSE06 single point, 4 runs (163 atoms): 634 to 851 s each on 16 vCPUs (AMD EPYC, Intel Xeon)."]}